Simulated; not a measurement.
{"formula": "GdZnIn", "space_group": "P6_3/mmc", "property": "Bader charges", "method": {"name": "r²SCAN, with Bader's analysis of the density", "program": "our DFT code", "known_error": "In our tests on over 100 crystals, our DFT code's and VASP's mean charges of an element differed by 0.01 e in the median, and by about 0.3 e at most, in perchlorates, where our DFT code's match a calculation with all the electrons."}, "notes": ["A Bader charge is not an oxidation state: in a salt it's usually smaller, and in an alloy it also counts how the atoms share the space.", "Our own script averages the atoms' charges, and gives any maximum of the density on a bond between two like atoms of a non-metal or metalloid to those atoms.", "Electrons between the atoms, as in an electride, count as an atom's unless the density has a maximum there.", "The remaining notes are on the crystal's structure and ground state.", "A real form can lie above another if it is made at high pressure or temperature. DFT can also misrank two forms, as r²SCAN puts rutile above anatase, and hcp Co above bcc.", "r²SCAN can choose the wrong magnetic order in a metal."], "structure": {"cell": {"a": 4.678, "c": 7.257}, "sites": [["Gd", "2a", 0, 0, 0], ["Zn", "2c", "1/3", "2/3", 0.25], ["In", "2d", "1/3", "2/3", 0.75]], "relaxed_in": "r²SCAN", "starting_structure": "a calculated one from the Materials Project"}, "values": {"mean_charges_e": {"Gd": 1.38, "Zn": -0.54, "In": -0.83}, "mean_basin_volumes_Å3": {"Gd": 19.8, "Zn": 20.9, "In": 28.1}}, "ground_state": {"method": "r²SCAN", "program": "our DFT code", "energy_above_hull_meV_per_atom": 30, "magnetic_order": "ferromagnetic"}, "notes_on_the_results": {"notes": ["The remaining notes are on the crystal's structure and ground state.", "The crystal lies 30 meV per atom above another structure of this formula, one from OQMD in space group P6_3mc."]}, "run_times": {"this_property": ["Our DFT code, r²SCAN single point with Bader charges (6 atoms, 1,008 k-points, spin-polarised): 58 s on 4 vCPUs (AMD EPYC)."]}}